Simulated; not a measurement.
{"formula": "Y4Au3In", "space_group": "P4/mmm", "property": "orbital make-up of the electronic states", "method": {"name": "r²SCAN, with Löwdin's projections of the states", "program": "our DFT code", "known_error": "In our tests on 61 crystals, our DFT code and VASP agreed within 0.05 eV on a centre and 1 point on a share nine times in ten, but another choice of orbitals often changes a share by 10 to 60% of itself, and typically moves a centre by 0.1 eV, or by 0.3 for an early metal's d and 0.7 for a metal's p."}, "notes": ["Our DFT code projects the states on free atoms' orbitals, made orthogonal by Löwdin's method, and our own script averages over energy, so counts and shares are approximate.", "A shell's centre is the mean energy of the middle 80% of its filled states, over all its element's atoms, and its marks are the means around their 10% and 90% points. Its count includes its share of the bonds, so a formally empty shell has one too.", "Energies are from the Fermi level, and states are counted down to −12 eV, or −17 for Y 4d, In 5s and In 5p. A shell may have gaps between its marks, so its centre is a mean and needn't be a level. Weight in a distant band can pull a mark far out, and the centre too.", "Densities of states are of both spins, and are converged to about 5%, except beside narrow peaks and in dips. Those at the Fermi level are averaged over about 0.1 eV, so beside a steep edge they take in its tail.", "The rest of the states lies in shells that aren't named, such as most elements' outer s, or in no orbital, as between the atoms. Most metals' empty p shells aren't projected on, so their neighbours' counts and shares take in part of that weight.", "The d shell of Y is wide enough to take in part of the neighbours' states, so its weight in the filled states and at the Fermi level can be too high.", "These states are calculated without spin–orbit coupling, which would split Au 5d and In 5p."], "values": {"filled_shells": {"Y 4d": {"electrons_per_atom": 2.1, "centre_eV": -2.53, "lower_mark_eV": -5.6, "upper_mark_eV": -0.4}, "Au 5d": {"electrons_per_atom": 9.6, "centre_eV": -4.98, "lower_mark_eV": -5.5, "upper_mark_eV": -4.2}, "In 5s": {"electrons_per_atom": 1.2, "centre_eV": -5.93, "lower_mark_eV": -7.3, "upper_mark_eV": -3.3}, "In 5p": {"electrons_per_atom": 2.7, "centre_eV": -1.99, "lower_mark_eV": -5.1, "upper_mark_eV": -0.4}}, "states_at_the_fermi_level_per_eV_per_atom": 0.56, "mean_states_per_eV_per_atom_in_ranges_from_the_fermi_level": {"−1.5 to 0 eV": 0.57, "−0.3 to 0 eV": 0.45, "0 to 0.3 eV": 0.62, "0 to 1.5 eV": 0.86}, "shares_at_the_fermi_level_percent": {"Y 4d": 59, "In 5p": 13, "Au 5d": 6, "In 5s": 1, "the rest": 21}, "states_at_the_fermi_level_per_eV_per_atom_of_its_element": {"Y 4d": 0.67, "Au 5d": 0.089, "In 5s": 0.028, "In 5p": 0.59}}, "structure": {"cell": {"a": 5.11, "c": 7.346}, "sites": [["Y", "4i", 0, 0.5, 0.2407], ["Au", "1a", 0, 0, 0], ["Au", "1b", 0, 0, 0.5], ["Au", "1c", 0.5, 0.5, 0], ["In", "1d", 0.5, 0.5, 0.5]], "relaxed_in": "r²SCAN", "starting_structure": "a calculated one from the Alexandria database"}, "ground_state": {"method": "r²SCAN", "program": "our DFT code", "energy_above_hull_meV_per_atom": 57, "magnetic_order": "none"}, "notes_on_the_results": {"notes": ["Within 1.5 eV of the Fermi level the density of states, per eV and atom and averaged over about 0.1 eV, is highest (1.28) at +0.65 eV. It stays above half of that from +0.23 to +0.83 eV. Within 1.5 eV of the Fermi level it is lowest (0.36) at +0.90 eV."]}, "run_times": {"this_property": ["Our DFT code, r²SCAN single point with density of states (8 atoms, 245 k-points, 1,521-point k-mesh for the density of states): 13 s on 16 vCPUs (AMD EPYC)."]}}